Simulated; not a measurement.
{"formula": "NaMgHg2F8", "space_group": "C2/m", "property": "band gap", "method": {"name": "HSE06, without phonons or spin–orbit coupling", "program": "dft", "known_error": "In our tests HSE06 and r²SCAN disagreed on which magnets are half-metals, as on Co₂MnSi and Co₂FeSi, and we have no test of one spin's gap against measurement."}, "notes": ["HSE06 exaggerates a metal's splitting of the spins, and can make a half-metal of one that really has no such gap, or no moments.", "The calculation keeps the crystal's symmetry, so it could miss a gap that needs orbitals or charges to order, or atoms to pair.", "The remaining notes are on the crystal's structure and ground state.", "Without a U, r²SCAN can turn an insulating oxide or halide with moments into a metal.", "r²SCAN can give a metal moments that are too large, or that the real one lacks, and can choose the wrong order."], "caution": "The crystal's structure or ground state is in some doubt; see the notes after the results.", "structure": {"cell": {"a": 7.121, "b": 6.861, "c": 7.056, "beta": 93.71}, "sites": [["Na", "2a", 0, 0, 0], ["Mg", "2c", 0, 0, 0.5], ["Hg", "4i", 0.4895, 0, 0.7438], ["F", "4i", 0.2813, 0, 0.5081], ["F", "4i", 0.3091, 0, 0.0196], ["F", "8j", 0.0036, 0.1852, 0.7189]], "relaxed_in": "r²SCAN", "starting_structure": "a calculated one from the Alexandria database"}, "values": {"band_gap_eV": 0.0, "gap_of_one_spin_eV": 4.65, "sizes_of_the_largest_moments_within_atomic_spheres_μB": {"Hg": 0.17}}, "ground_state": {"method": "r²SCAN", "program": "dft", "energy_above_hull_meV_per_atom": 65, "band_gap_eV": 0.0, "band_gap_with_spin_orbit_eV": 0.0, "magnetic_order": "ferromagnetic", "kind_of_order_is_decided_in_this_method": false}, "notes_on_the_results": {"notes": ["It is a half-metal in HSE06: the majority spin has a gap of 4.65 eV, with the Fermi level about 0.9 eV above the gap's lower edge.", "In r²SCAN it is a half-metal too.", "The remaining notes are on the crystal's structure and ground state.", "The crystal's relaxation began in space group P-1 with 12 atoms in the primitive cell, and ended within 0.03 Å of the higher symmetry of space group C2/m.", "The magnetic order is undecided, since the lowest states are too close to rank with confidence.", "The ground state's Fermi level lies about 0.2 eV below a gap of about 2.7 eV, with 1 hole between them for every 12 atoms."]}, "run_times": {"this_property": ["HSE06 single point with band energies (12 atoms, 96 k-points, bands at 11 k-points, spin-polarised): 88 s on 16 vCPUs (Intel Xeon)."]}}